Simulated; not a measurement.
{"material": "MnNi₃ on GaN(0001)", "family": "contacts to nitride semiconductors", "design": {"semiconductor": "GaN", "face": "(0001)", "contact": "MnNi3"}, "method": "Our DFT code. The contact is strained by up to 7% to fit the semiconductor's face, in up to eight orientations. For each, the learned potential PET-MAD searches where the two crystals end and how their outer atoms lie. Cells are ranked by its interface energy plus its energy for straining 1 nm of the contact. The lowest four, of those within 0.4 J/m² of the lowest, are relaxed in r²SCAN with PAW at 480 eV. Each alternates semiconductor and contact, with no vacuum and two interfaces, which are searched separately. Unless the face is polar, its barrier is the mean of the two. The electrostatic potential in the semiconductor's middle places the bulk's HSE06 band edges against r²SCAN's Fermi level, and the result is the mean over the cells. A cell's k-mesh is shifted to leave out the zone's centre and its other high-symmetry points, so that r²SCAN's narrow gap holds the Fermi level back less. VASP supplied the edges' small steps from the k-mesh to the true extrema, and the valence edge's rise by spin–orbit coupling.", "check_against_measurements": {"summary": "This method failed its comparison with measurements on such contacts. Against published electron barriers of 13 contacts on GaN and AlN, it was 1.16 eV off (root mean square), though studies of n-type and p-type layers differ by more than that among themselves. Within one study, the difference between two contacts was 1.00 eV off, which is worse than the 0.42 eV of predicting none. AlGaN₂, BN, most compounds and interface energies are unchecked. That comparison came before the search was made to favour stoichiometric faces, and a rerun of most of its cases was still worse than predicting none. The calculated gaps of GaN and AlN are 3.15 and 5.61 eV, against a measured 3.43 (Liu et al., MRS Proceedings) and 6.02 (Physical Review B 82, 075208, 2010). So these values are this method's, and aren't known to be a real contact's.", "properties": {}}, "no_result": "1 of its 1 cells gave no result, as their electrons didn't reach self-consistency, their distances or energies were impossible, or their runs were lost.", "run_times": ["structure search with the learned potential PET-MAD, 2 runs (208 to 227 atoms): 1,105 to 1,294 s each on 16 vCPUs (AMD EPYC)."]}